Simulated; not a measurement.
{"formula": "SrSn(AsO4)2", "space_group": "C2/m", "property": "band gap under pressure", "method": {"name": "r²SCAN, from cells of slightly less and more volume with the shape and atoms relaxed, at 0 K", "program": "dft", "known_error": "In our tests of r²SCAN on nine mostly stiff crystals without moments, the gap's dE/d ln V was on average 1.0 eV from the measured one and its dE/dP 7 meV per GPa, though a soft crystal's error per GPa can be many times that."}, "notes": ["The slopes leave out spin–orbit coupling, which can change them.", "The remaining notes are on the crystal's structure and ground state.", "The gap in r²SCAN is typically 20 to 30% too narrow, by our tests."], "values": {"gap_slope_with_pressure_meV_per_GPa": 61.8, "gap_slope_with_log_volume_eV": -3.25, "least_direct_gap_slope_with_log_volume_eV": -2.88, "hydrostatic_bulk_modulus_GPa": 52.5}, "structure": {"cell": {"a": 8.182, "b": 5.52, "c": 7.607, "beta": 93.35}, "sites": [["Sr", "2a", 0, 0, 0], ["Sn", "2c", 0, 0, 0.5], ["As", "4i", 0.3707, 0, 0.7181], ["O", "4i", 0.2455, 0, 0.5344], ["O", "4i", 0.2979, 0, 0.916], ["O", "8j", 0.0098, 0.2471, 0.296]], "relaxed_in": "r²SCAN", "starting_structure": "a calculated one, made by putting other elements into a structure from the Materials Project or the Crystallography Open Database and relaxing it with the learned potential PET-OMat"}, "ground_state": {"method": "r²SCAN", "program": "dft", "energy_above_hull_meV_per_atom": 15, "band_gap_eV": 3.47, "band_gap_with_spin_orbit_eV": 3.47, "magnetic_order": "none"}, "notes_on_the_results": {"notes": ["With 2% less and more volume (steps of 0.02 in ln V), and the shape and atoms relaxed, the pressure changes by +1.08 and −1.02 GPa, which is a bulk modulus of 52.5 GPa. Each 1% of volume changes a by 0.57%, b by 0.08% and c by 0.32%, and the angles too.", "The r²SCAN gap changes by +64 meV when squeezed and by −65 meV when stretched, so dE/d ln V is −3.25 eV and dE/dP is 61.8 meV per GPa.", "The least direct gap changes by +57 meV when squeezed and by −59 meV when stretched, so its dE/d ln V is −2.88 eV and its dE/dP is 54.9 meV per GPa."]}, "run_times": {"this_property": ["r²SCAN relaxation in a fixed cell, 9 runs (12 atoms, 240 k-points): from 8 s (1 step) to 21 s (6 steps) on 16 vCPUs (AMD EPYC), summing to 2.1 min.", "r²SCAN single point with band energies, 3 runs (12 atoms, 63 k-points, bands at 54 k-points): 11 to 15 s each on 4 vCPUs (AMD EPYC), summing to 37 s.", "Together these used 36 vCPU-minutes."]}}